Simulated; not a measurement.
{"formula": "MgHg4Te5", "space_group": "I-4m2", "property": "surface energy and band edges", "of": {"face": "(1 0 1)", "terminations": ["Hg, with Te at 0.23 Å, Hg at 0.90 Å, Te at 1.13 Å, Hg at 1.82 Å, Te at 2.05 Å and Mg at 2.73 Å beneath it as cut", "Te, with Hg at 0.23 Å, Te at 0.92 Å and Mg at 1.14 Å beneath it as cut"]}, "method": {"name": "r²SCAN+rVV10 on a slab", "program": "dft"}, "notes": ["The cut breaks 5.3 Hg–Te (2.82 to 2.83 Å) and 1.3 Mg–Te (2.78 Å) bonds per nm², for the two new faces together.", "The slab's two sides differ, so its energy and stress are their means, and any pair of numbers is in the order of the terminations.", "The slab is bare and stoichiometric. A learned potential (PET-OMat) chose its cut.", "The values leave out spin–orbit coupling.", "The remaining notes are on the crystal's structure and ground state.", "With spin–orbit coupling a gap in r²SCAN+rVV10 is usually too narrow, so it needn't be nearer the real one than the gap without."], "caution": "Some of these results are doubtful; see the notes after them.", "structure": {"cell": {"a": 4.612, "c": 32.401}, "sites": [["Mg", "2a", 0, 0, 0], ["Hg", "4e", 0, 0, 0.1996], ["Hg", "4e", 0, 0, 0.401], ["Te", "2c", 0, 0.5, 0.25], ["Te", "4f", 0, 0.5, 0.0481], ["Te", "4f", 0, 0.5, 0.6493]], "relaxed_in": "r²SCAN+rVV10", "starting_structure": "a calculated one from the Materials Project", "slab": {"atoms": 50, "thickness_A": 22.8, "surface_cell": {"a": 4.61, "b": 16.53, "gamma": 98.0}}}, "values": {"mean_surface_energy_J_per_m2": null, "ionisation_energy_eV": null, "electron_affinity_eV": null}, "ground_state": {"method": "r²SCAN+rVV10", "program": "dft", "energy_above_hull_meV_per_atom": 7, "magnetic_order": "none"}, "notes_on_the_results": {"notes": ["As cut, the slab seems to have an electric field inside, from a polar cut or from charge that passes between its sides, and it wasn't relaxed. Another termination of this face needn't have one. Such a field tilts a slab's levels, and makes its energy depend on its thickness. So its figures are unreliable, and none is given as a value.", "The remaining notes are on the crystal's structure and ground state.", "In r²SCAN+rVV10, a gap as narrow as this crystal's is often half the real one, or less."], "on_the_method": {"known_error": "None applies, since it gives no value."}}, "run_times": {"this_property": ["The learned potential PET-OMat, first guess at the structure, which DFT may not use (10 atoms): 7 s on 4 vCPUs (AMD EPYC).", "The learned potential PET-OMat, screening and relaxations of candidate slabs, 4 runs (at most 128 atoms): from 45 s (1 face) to 5.9 min (14 faces) on 16 vCPUs (AMD EPYC), summing to 8.7 min.", "r²SCAN+rVV10 single point, 17 runs: from 24 s (50 atoms, 3 k-points, cell with vacuum) to 4.4 min (50 atoms, 48 k-points, cell with vacuum) on 16 vCPUs (AMD EPYC), summing to 26 min.", "r²SCAN+rVV10 single point, 2 runs (20 atoms, 9 k-points, cell with vacuum): 42 to 43 s each on 4 vCPUs (AMD EPYC).", "r²SCAN+rVV10 single point (20 atoms, 75 k-points): 4 s on one H100 GPU.", "r²SCAN+rVV10 single point, 4 runs: from 30 s (10 atoms, 112 k-points) to 97 s (20 atoms, 25 k-points, cell with vacuum) on 4 vCPUs, summing to 3.5 min.", "r²SCAN+rVV10 single point, 2 runs (50 atoms, cell with vacuum): 50 s (7 k-points) and 65 s (10 k-points) on 16 vCPUs (AMD EPYC).", "r²SCAN+rVV10 relaxation in a fixed cell, 2 runs (cell with vacuum): 32 s (20 atoms, 16 k-points, 5 steps) and 70 s (50 atoms, 4 k-points, 7 steps) on 16 vCPUs (AMD EPYC).", "r²SCAN+rVV10 relaxation in a fixed cell (50 atoms, 5 k-points, cell with vacuum, 5 steps): 6 s on one H100 GPU.", "r²SCAN+rVV10 relaxation in a fixed cell, 5 runs (cell with vacuum): from 35 s (20 atoms, 16 k-points, 5 steps) to 2.5 min (80 atoms, 5 k-points, 6 steps) on 16 vCPUs, summing to 7.0 min.", "r²SCAN+rVV10 single point with band energies, 4 runs (cell with vacuum): from 74 s (40 atoms, 25 k-points, bands at 13 k-points) to 4.7 min (80 atoms, 7 k-points, bands at 13 k-points) on 16 vCPUs (AMD EPYC), summing to 12 min.", "r²SCAN+rVV10 single point with band energies, 2 runs (10 atoms, bands at 1 k-point): 13 s (49 k-points) and 18 s (81 k-points) on 4 vCPUs (AMD EPYC).", "HSE06 single point with band energies (10 atoms, 49 k-points, bands at 1 k-point): 27 s on 16 vCPUs (AMD EPYC).", "HSE06 single point with band energies (10 atoms, 49 k-points, bands at 3 k-points): 34 s on 16 vCPUs (AMD EPYC).", "HSE06 single point, 4 runs (cell with vacuum): from 68 s (20 atoms, 9 k-points) to 5.0 min (50 atoms, 4 k-points) on 16 vCPUs (AMD EPYC), summing to 12 min.", "Together these used 19 vCPU-hours and 10 s of an H100.", "These runs were for 6 cuts of its faces together."]}}